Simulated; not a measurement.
{"material": "amorphous Ge₂₃Sb₂₃Se₂₉Te₂₅", "nominal_atomic_percent": {"Ge": 23.0, "Sb": 23.0, "Se": 29.0, "Te": 25.0}, "how_its_cells_were_made": "A learned potential (a NEP) cooled 6 melts of about 101 atoms (starting temperature 1200 K) at 0.7 K/ps, under 0.3 GPa, and another, PET-MAD, annealed them. VASP, in r²SCAN+rVV10 without spin, then relaxed each glass's atoms and volume at 0 K. The melts were cooled under a load, which was chosen to bring six trial glasses near their measured densities. So fast a quench leaves more disorder than a real glass has, and the composition may really crystallise or unmix.", "remarks": ["Some of these results are doubtful; see the notes after them."], "cell": "Number 3 of 5. One cell's values scatter about the glass's.", "atoms_in_the_cell": {"Ge": 24, "Sb": 24, "Se": 30, "Te": 26}, "structure": {"method": "A learned potential's quench, last relaxed in r²SCAN+rVV10 by our DFT code.", "cubic_cell_side_angstrom": 14.93, "positions_angstrom": {"Ge": [[5.99, 0.61, 14.73], [1.42, 13.09, 7.27], [6.33, 5.98, 0.79], [12.24, 14.91, 1.58], [4.0, 12.22, 11.38], [9.61, 12.01, 12.68], [2.83, 8.46, 3.23], [9.85, 1.13, 5.14], [9.13, 4.69, 3.34], [9.6, 10.31, 8.77], [12.21, 13.09, 14.82], [1.6, 1.64, 8.17], [10.99, 11.13, 10.65], [9.48, 4.68, 14.18], [2.45, 6.57, 1.04], [0.42, 9.95, 5.26], [13.4, 7.59, 10.29], [4.2, 14.89, 5.37], [3.77, 14.6, 14.25], [14.26, 10.84, 1.51], [6.53, 8.19, 3.4], [8.4, 4.24, 6.95], [1.29, 1.99, 0.67], [11.08, 13.35, 7.49]], "Sb": [[12.1, 2.37, 6.11], [7.16, 7.07, 9.32], [0.16, 9.56, 12.83], [2.31, 5.34, 7.48], [10.89, 10.88, 6.55], [7.66, 11.96, 1.47], [6.25, 9.92, 14.92], [7.63, 13.56, 13.97], [5.46, 13.39, 2.76], [8.96, 11.37, 4.37], [1.94, 10.03, 9.11], [14.51, 2.55, 2.62], [5.72, 9.27, 8.1], [11.79, 8.95, 2.95], [1.52, 3.83, 9.79], [9.7, 1.04, 10.11], [0.86, 2.17, 5.57], [9.57, 0.71, 14.72], [5.61, 1.6, 11.08], [12.21, 2.61, 0.82], [4.65, 3.61, 7.18], [11.26, 5.02, 9.12], [0.1, 5.21, 13.83], [10.48, 7.78, 13.31]], "Se": [[10.56, 5.17, 6.57], [13.16, 9.94, 10.09], [0.66, 4.79, 5.6], [14.61, 11.45, 7.0], [9.56, 7.98, 9.38], [8.31, 6.38, 12.97], [3.38, 12.09, 8.12], [9.98, 14.49, 2.22], [6.4, 2.55, 13.39], [7.98, 4.0, 1.11], [7.9, 2.91, 5.05], [11.12, 3.26, 3.17], [14.49, 12.24, 14.52], [10.29, 3.09, 12.73], [11.75, 13.28, 9.81], [14.18, 14.82, 2.94], [7.85, 7.97, 1.4], [13.36, 6.35, 8.3], [13.5, 8.67, 0.98], [12.24, 6.32, 11.92], [0.2, 5.44, 1.47], [6.29, 0.91, 2.14], [1.86, 14.07, 5.18], [10.69, 11.24, 14.76], [0.42, 14.57, 8.85], [11.13, 6.07, 0.32], [1.97, 14.66, 0.88], [11.43, 14.55, 13.08], [6.86, 6.08, 6.88], [4.87, 9.86, 3.02]], "Te": [[1.24, 11.8, 11.3], [2.17, 8.99, 14.71], [6.84, 13.11, 5.21], [0.99, 7.48, 10.98], [3.12, 0.32, 11.82], [3.45, 2.39, 4.45], [13.56, 8.1, 4.98], [8.19, 3.46, 9.47], [4.01, 11.99, 14.13], [14.79, 2.4, 13.43], [2.47, 8.57, 5.99], [2.98, 5.07, 13.55], [5.41, 5.88, 3.44], [1.5, 10.96, 3.02], [7.27, 11.43, 8.81], [4.27, 4.41, 10.06], [7.82, 9.92, 12.57], [3.56, 3.28, 0.61], [12.48, 11.68, 3.21], [7.4, 14.31, 10.97], [4.26, 9.32, 10.62], [8.09, 8.87, 5.38], [12.72, 14.49, 5.87], [8.93, 14.93, 7.53], [12.43, 2.4, 8.97], [4.13, 0.89, 8.05]]}}, "density": {"method": "The volume that VASP's r²SCAN+rVV10 gave after the learned potential's quench.", "known_error": "It was about 4% under the measured density in 32 chalcogenide glasses and films.", "g_per_cm3": 5.17}, "thermal_conductivity": {"method": "Calculated by the harmonic theory of Allen and Feldman, in r²SCAN+rVV10 without spin, by our plane-wave PAW DFT code. That relaxed the cell's atoms again at its volume, to 0.003 eV/Å, and found its force constants by perturbation theory, at 300 eV and Γ. They were interpolated to 4×4×4 wavevectors, with the long-ranged forces of the Born charges. A mode's diffusivity sums its couplings to the others by the heat flux, and we gave that sum's delta function a Gaussian's standard deviation of 0.32 meV, which is four spacings of the lower half of the modes. The modes have Bose–Einstein statistics, and the structure is frozen at every temperature. Anharmonicity, the long free paths of sound waves, any electrons' heat and a film's interfaces are left out.", "known_error": "It usually reads low, and it failed its check on changes. For about 35 chalcogenide glasses and films at room temperature, it gave a median of about 0.75 of the measured value, and 0.6 to 1.15 for eight in ten. Most bulk selenides read about 0.7, as did Ge₂Sb₂Te₅, the best-measured film, while one laboratory's films and two Te-rich glasses mostly read high. It followed the changes among bulk Ge–Ga–Se glasses, but among like tellurides it did worse than assuming none. Other temperatures are unchecked, and many such glasses soften or crystallise below 600 K.", "at_300_k_w_per_m_k": 0.13, "along_x_y_and_z_at_300_k_w_per_m_k": [0.114, 0.138, 0.138], "by_temperature_w_per_m_k": {"100 K": 0.12, "150 K": 0.126, "200 K": 0.128, "250 K": 0.129, "300 K": 0.13, "400 K": 0.131, "500 K": 0.131, "600 K": 0.131}}, "dielectric_response": {"method": "Perturbation theory in r²SCAN+rVV10 by our DFT code, on one shifted k-point, with the ions' part from the harmonic modes at Γ. One soft mode can dominate that part in a cell.", "known_error": "These weren't checked against measurements, and defect levels in a quenched cell's gap can inflate them. In 99 chalcogenide cells the electronic constant was a median 6% above that of a method in VASP, and the static one 9%. In this cell, the program warned that the k-points may be too few for this response.", "electronic_dielectric_constant": 13.7, "static_dielectric_constant": 24.1, "mean_born_charges_e": {"Ge": 2.2, "Sb": 1.97, "Se": -2.04, "Te": -1.49}}, "notes_on_the_results": {"remarks": ["1 of the 6 melts ended with crystallites or stacked layers, and is left out."]}, "run_times": ["r²SCAN+rVV10 relaxation, perturbation theory with a field and Allen–Feldman sums in our DFT code (104 atoms): 3,144 s on 16 vCPUs (AMD EPYC)."]}